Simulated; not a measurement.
{"formula": "Hf4SnGeN2", "space_group": "P-6m2", "property": "plasma frequency and Fermi velocity", "method": {"name": "r²SCAN", "program": "The DFT code and BoltzTraP2 26.3.1", "known_error": "In our tests on 28 metals, its plasma frequencies missed the measured ones by 13% in the median and were mostly too high, most of all in the magnets Fe and FeSn, at 1.7 and 2.6 times the measured."}, "notes": ["BoltzTraP2 interpolated the bands from 320 irreducible k-points. The sums over the Fermi surface are at 300 K, without spin–orbit coupling. The plasma frequency is Drude's, unscreened. All electrons are taken to have one mean free path λ, which isn't calculated. Correlations that make electrons heavier are left out."], "values": {"plasma_frequency_eV": 5.7, "rms_fermi_velocity_1e5_m_per_s": 7.4, "resistivity_times_mean_free_path_1e-16_ohm_m2": 11.6, "lowest_plasma_frequency_eV": 3.31, "highest_plasma_frequency_eV": 6.58, "resistivity_times_mean_free_path_along_best_axis_1e-16_ohm_m2": 8.9, "resistivity_times_mean_free_path_along_worst_axis_1e-16_ohm_m2": 30.2}, "structure": {"cell": {"a": 3.249, "c": 13.904}, "sites": [["Hf", "2g", 0, 0, 0.3498], ["Hf", "2h", "1/3", "2/3", 0.1704], ["Sn", "1a", 0, 0, 0], ["Ge", "1d", "1/3", "2/3", 0.5], ["N", "2i", "2/3", "1/3", 0.261]], "relaxed_in": "r²SCAN", "starting_structure": "a calculated one from the Open Quantum Materials Database"}, "ground_state": {"method": "r²SCAN", "program": "dft", "energy_above_hull_meV_per_atom": 127, "magnetic_order": "none"}, "notes_on_the_results": {"notes": ["The plasma frequency is 6.58 eV in the ab plane and 3.31 along c, with a root mean square of 5.70. On their own k-mesh, these sums have 0.36 states per eV and atom at the Fermi level.", "The resistivity times λ is 8.90 × 10⁻¹⁶ Ω m² in the ab plane and 30.2 along c, with a harmonic mean of 11.6."]}, "run_times": {"this_property": ["r²SCAN single point with band energies, 2 runs (8 atoms, 432 k-points): 28 s (bands at 72 k-points) and 37 s (bands at 132 k-points) on 4 vCPUs (AMD EPYC).", "r²SCAN single point with band energies, 3 runs (8 atoms, 432 k-points, bands at 320 k-points): 18 to 19 s each on 16 vCPUs (AMD EPYC), summing to 56 s.", "BoltzTraP2, band interpolation and Boltzmann transport, 3 runs (8 atoms, 7 bands): from 9 s (132 irreducible k-points) to 10 s (320 irreducible k-points) on 4 vCPUs (AMD EPYC), summing to 29 s.", "Together these used 21 vCPU-minutes."]}}